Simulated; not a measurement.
{"formula": "Nb4N5", "space_group": "I4/m", "property": "plasma frequency and Fermi velocity", "method": {"name": "r²SCAN", "program": "The DFT code and BoltzTraP2 26.3.1", "known_error": "In our tests on 28 metals, its plasma frequencies missed the measured ones by 13% in the median and were mostly too high, most of all in the magnets Fe and FeSn, at 1.7 and 2.6 times the measured."}, "notes": ["BoltzTraP2 interpolated the bands from 282 irreducible k-points. The sums over the Fermi surface are at 300 K, without spin–orbit coupling. The plasma frequency is Drude's, unscreened. All electrons are taken to have one mean free path λ, which isn't calculated. Correlations that make electrons heavier are left out."], "structure": {"cell": {"a": 6.884, "c": 4.275}, "sites": [["Nb", "8h", 0.105, 0.2834, 0], ["N", "2a", 0, 0, 0], ["N", "8h", 0.1922, 0.5929, 0]], "relaxed_in": "r²SCAN", "starting_structure": "a measured one from the Crystallography Open Database"}, "values": {"plasma_frequency_eV": 5.07, "rms_fermi_velocity_1e5_m_per_s": 7.49, "resistivity_times_mean_free_path_1e-16_ohm_m2": 15.1, "lowest_plasma_frequency_eV": 2.9, "highest_plasma_frequency_eV": 7.76, "resistivity_times_mean_free_path_along_best_axis_1e-16_ohm_m2": 7.1, "resistivity_times_mean_free_path_along_worst_axis_1e-16_ohm_m2": 35.0}, "ground_state": {"method": "r²SCAN", "program": "dft", "energy_above_hull_meV_per_atom": 26, "magnetic_order": "none"}, "notes_on_the_results": {"notes": ["The plasma frequency is 2.90 eV in the ab plane and 7.76 along c, with a root mean square of 5.07.", "The resistivity times λ is 35.0 × 10⁻¹⁶ Ω m² in the ab plane and 7.10 along c, with a harmonic mean of 15.1."]}, "run_times": {"this_property": ["r²SCAN single point with band energies (9 atoms, 500 k-points, bands at 112 k-points): 13 s on 4 vCPUs (Intel Xeon).", "r²SCAN single point with band energies, 2 runs (9 atoms, 500 k-points): 7 s (bands at 282 k-points) and 9 s (bands at 320 k-points) on 16 vCPUs (AMD EPYC).", "BoltzTraP2, band interpolation and Boltzmann transport, 2 runs (9 atoms, 5 bands): 5 s (282 irreducible k-points) and 6 s (112 irreducible k-points) on 4 vCPUs (AMD EPYC).", "Together these used 5.9 vCPU-minutes."]}}